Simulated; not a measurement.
{"material": "amorphous AlDyO₃ on GaN", "family": "amorphous insulators on GaN and silicon carbide", "design": {"channel": "GaN", "host": "Al", "guest": "Dy", "share": 0.5, "nitrogen": 0}, "what": "one cell of amorphous AlDyO₃", "formula": "Al22Dy22O66", "method": "Quenched from the melt with the learned potential PET-MAD, which also gave the vibrations, and relaxed with its cell in r²SCAN (our DFT code). The gap with vibrations is from one snapshot, so its difference from the gap at rest is noisy. A gap is at Γ. It passes over one filled level for every 20 anions, and up to as many empty ones that are spread over fewer than ten atoms. The optical permittivity is from r²SCAN in VASP.", "check_against_measurements": {"summary": "Barriers for holes were compared with 18 photoemission values from three groups, mostly of simple oxides on GaN. A change of insulator within one group's values was 0.63 eV off, against 1.03 eV for predicting no change, but among the metal oxides alone it was hardly better than predicting no change. Barriers for electrons failed the same check (1.6 eV off, no better than no change), and oxynitrides, the interface's own dipole and the other properties are unchecked.", "properties": {"barrier for holes": {"bar": "missed, with an error in a change of 0.63 eV, where 0.5 was allowed and predicting no change gives 1.03", "least_change_taken_as_resolved": "0.65 eV"}}, "failed": {"barrier for electrons": "an error in a change of 1.63 eV, against a bar of 0.50 and 1.60 for predicting no change"}}, "known_limit": "Against 12 measured cases on GaN and SiC, ten of this method's conduction edges were within about 0.8 eV, as often high as low. MgO's was about 3 eV too low, and that of an oxide of Al and Ti 1.5 eV too high. So a change in the barrier for electrons between insulators was no better than predicting none. Where our DFT code holds a lanthanide's 4f shell in the core, it uses pslibrary's PAW files with an added f projector. That projector was set by agreement with VASP, so a repeat in VASP isn't wholly independent.", "caveats": ["The learned potential treated Dy as Y. DFT has Dy with its 4f shell in the core, so the edges leave out any 4f levels.", "By our own rule, a cell is partly crystallised if its cations' strongest Bragg peak is over half a perfect crystal's. Glassy ones have 0.15 to 0.4 of it, and some lie between.", "The hybrid's gaps of these glasses can miss those of real films by about 2 eV either way. Silica's is 9.9 eV against a measured 8.9 (Afanas'ev and Stesmans, 2000), and MgO's barriers on GaN are 2.3 eV for holes and 0.1 for electrons, against a measured 1.2 and 2.8 (Supardan and colleagues, 2019)."], "quench_ps": 13.8, "partly_crystallised": false, "density_g_cm3": 5.849, "optical_permittivity_zz": 3.222, "gap_ev": {"r2scan": 3.958, "hse06": 4.985, "dielectric_dependent_pbe0": 6.278, "dielectric_dependent_pbe0_with_vibrations": 6.032}, "cations": {"Al": {"anions_around": 4.273, "median_bond_angstrom": 1.783}, "Dy": {"anions_around": 6.591, "median_bond_angstrom": 2.311}}, "largest_force_left_ev_angstrom": 0.037, "structure_from_learned_potential": {"lattice_angstrom": [[11.449, 0.0, 0.0], [0.0, 11.449, 0.0], [0.0, 0.0, 11.449]], "sites_fractional": [["Al", 0.7949, 0.9251, 0.5078], ["O", 0.2735, 0.8362, 0.2058], ["O", 0.7501, 0.9458, 0.153], ["Al", 0.8603, 0.1881, 0.7366], ["O", 0.5044, 0.1874, 0.8045], ["O", 0.9856, 0.1011, 0.6749], ["O", 0.3034, 0.59, 0.174], ["Dy", 0.6439, 0.4161, 0.3121], ["O", 0.6673, 0.6047, 0.3704], ["O", 0.8092, 0.4978, 0.6431], ["O", 0.6842, 0.3316, 0.4914], ["O", 0.359, 0.2168, 0.083], ["O", 0.9024, 0.639, 0.4839], ["O", 0.6265, 0.0489, 0.9672], ["Dy", 0.0437, 0.9274, 0.6966], ["Al", 0.1408, 0.3039, 0.3979], ["Dy", 0.4005, 0.2193, 0.2829], ["O", 0.5532, 0.4089, 0.6752], ["Al", 0.2533, 0.9792, 0.8742], ["Dy", 0.2187, 0.5431, 0.0005], ["O", 0.59, 0.202, 0.3232], ["Al", 0.7251, 0.3726, 0.6364], ["Al", 0.4802, 0.2692, 0.675], ["O", 0.9894, 0.3083, 0.3865], ["Dy", 0.7968, 0.6872, 0.651], ["O", 0.9841, 0.3237, 0.1432], ["O", 0.5362, 0.5984, 0.8473], ["O", 0.579, 0.8045, 0.002], ["O", 0.2155, 0.1308, 0.8615], ["Dy", 0.0191, 0.7847, 0.4374], ["Dy", 0.2655, 0.4718, 0.5993], ["O", 0.219, 0.2859, 0.2707], ["O", 0.1496, 0.1981, 0.5187], ["O", 0.0688, 0.0796, 0.3373], ["Al", 0.432, 0.5059, 0.16], ["Al", 0.3609, 0.0643, 0.0855], ["O", 0.8469, 0.4588, 0.3389], ["Dy", 0.676, 0.1363, 0.1496], ["O", 0.4675, 0.0427, 0.1892], ["O", 0.1593, 0.4429, 0.457], ["O", 0.3869, 0.6129, 0.6335], ["Dy", 0.9353, 0.1474, 0.4742], ["Al", 0.5299, 0.9368, 0.9388], ["O", 0.9524, 0.6484, 0.806], ["O", 0.4073, 0.4506, 0.0114], ["Al", 0.8849, 0.3213, 0.2649], ["Al", 0.0801, 0.6075, 0.7353], ["Dy", 0.6802, 0.7649, 0.1725], ["Dy", 0.2872, 0.7913, 0.5974], ["O", 0.8596, 0.7104, 0.2583], ["Al", 0.9762, 0.7281, 0.1542], ["O", 0.3227, 0.0765, 0.3884], ["O", 0.7339, 0.0698, 0.5218], ["Dy", 0.8593, 0.317, 0.9977], ["Al", 0.1813, 0.0615, 0.44], ["Al", 0.0852, 0.7632, 0.9201], ["O", 0.6762, 0.8418, 0.5464], ["Al", 0.6526, 0.1706, 0.8602], ["O", 0.5226, 0.1673, 0.5673], ["O", 0.5781, 0.5592, 0.1412], ["O", 0.4543, 0.4068, 0.2745], ["O", 0.1845, 0.3624, 0.955], ["O", 0.1503, 0.9232, 0.5099], ["O", 0.2103, 0.0494, 0.1148], ["O", 0.4421, 0.8857, 0.5312], ["O", 0.616, 0.644, 0.6266], ["O", 0.6585, 0.2753, 0.9775], ["O", 0.7222, 0.2715, 0.7529], ["O", 0.1794, 0.6543, 0.8446], ["O", 0.7711, 0.0701, 0.8012], ["O", 0.1155, 0.6937, 0.6102], ["O", 0.5375, 0.8731, 0.795], ["Dy", 0.111, 0.2467, 0.7419], ["O", 0.0702, 0.666, 0.0431], ["Dy", 0.5664, 0.9778, 0.6328], ["Dy", 0.8228, 0.9502, 0.9582], ["Dy", 0.5416, 0.715, 0.4652], ["O", 0.9886, 0.876, 0.8697], ["O", 0.0227, 0.879, 0.1438], ["Dy", 0.9204, 0.0204, 0.2239], ["Dy", 0.3567, 0.2827, 0.9076], ["O", 0.954, 0.2571, 0.8427], ["O", 0.832, 0.1726, 0.3057], ["O", 0.3316, 0.3201, 0.7019], ["O", 0.3271, 0.7222, 0.4029], ["O", 0.2369, 0.9125, 0.7393], ["O", 0.8534, 0.7426, 0.0395], ["O", 0.7428, 0.7326, 0.8349], ["Al", 0.594, 0.7405, 0.8597], ["Al", 0.5182, 0.5586, 0.6989], ["O", 0.1938, 0.8672, 0.9682], ["O", 0.5626, 0.8192, 0.3069], ["Dy", 0.1472, 0.237, 0.1048], ["O", 0.0915, 0.6974, 0.2818], ["Al", 0.1705, 0.9025, 0.1165], ["O", 0.8995, 0.8553, 0.601], ["Al", 0.6418, 0.1868, 0.4666], ["Al", 0.8192, 0.6062, 0.3594], ["Dy", 0.9575, 0.4491, 0.5232], ["Al", 0.2462, 0.6967, 0.272], ["O", 0.8907, 0.9322, 0.3924], ["O", 0.0987, 0.4592, 0.6926], ["O", 0.749, 0.334, 0.1737], ["O", 0.3884, 0.9918, 0.9535], ["Al", 0.845, 0.6475, 0.9187], ["O", 0.7971, 0.5062, 0.9559], ["O", 0.8863, 0.2844, 0.6053], ["Dy", 0.6129, 0.4674, 0.9793], ["Dy", 0.4035, 0.9137, 0.3274], ["O", 0.8636, 0.1169, 0.0524]]}, "structure_after_r2scan": {"lattice_angstrom": [[11.569, 0.187, -0.03], [0.187, 11.207, 0.003], [-0.03, 0.003, 11.442]], "sites_fractional": [["Al", 0.7948, 0.924, 0.5056], ["O", 0.2665, 0.836, 0.2096], ["O", 0.746, 0.9452, 0.1542], ["Al", 0.8681, 0.1881, 0.741], ["O", 0.5126, 0.1811, 0.7894], ["O", 0.9935, 0.1018, 0.677], ["O", 0.3013, 0.5897, 0.1774], ["Dy", 0.6444, 0.4182, 0.3135], ["O", 0.6722, 0.6007, 0.3941], ["O", 0.8002, 0.5014, 0.6324], ["O", 0.6866, 0.3297, 0.4898], ["O", 0.363, 0.2162, 0.0846], ["O", 0.9071, 0.6408, 0.4832], ["O", 0.6274, 0.045, 0.9613], ["Dy", 0.0449, 0.923, 0.6996], ["Al", 0.1383, 0.3048, 0.3937], ["Dy", 0.4, 0.2166, 0.2862], ["O", 0.5597, 0.409, 0.669], ["Al", 0.2574, 0.98, 0.8769], ["Dy", 0.231, 0.5479, 0.9987], ["O", 0.5915, 0.2025, 0.3157], ["Al", 0.7281, 0.3694, 0.6352], ["Al", 0.4807, 0.2733, 0.6662], ["O", 0.9885, 0.3052, 0.3838], ["Dy", 0.7976, 0.691, 0.6512], ["O", 0.9804, 0.316, 0.1386], ["O", 0.5316, 0.5919, 0.8552], ["O", 0.5847, 0.7961, 0.9908], ["O", 0.2256, 0.1368, 0.8649], ["Dy", 0.0233, 0.7854, 0.4411], ["Dy", 0.259, 0.4813, 0.5927], ["O", 0.217, 0.2864, 0.2673], ["O", 0.1474, 0.2003, 0.518], ["O", 0.0667, 0.0703, 0.3391], ["Al", 0.4312, 0.5049, 0.1697], ["Al", 0.3607, 0.0609, 0.0884], ["O", 0.8458, 0.4587, 0.3366], ["Dy", 0.6729, 0.1392, 0.1417], ["O", 0.463, 0.0354, 0.195], ["O", 0.1527, 0.4468, 0.452], ["O", 0.3942, 0.6111, 0.6253], ["Dy", 0.9347, 0.1443, 0.4738], ["Al", 0.532, 0.9327, 0.9337], ["O", 0.9443, 0.6389, 0.7962], ["O", 0.4123, 0.4491, 0.0201], ["Al", 0.8833, 0.3213, 0.2609], ["Al", 0.0777, 0.6053, 0.7368], ["Dy", 0.6753, 0.7668, 0.1692], ["Dy", 0.2898, 0.7936, 0.5992], ["O", 0.853, 0.7072, 0.2531], ["Al", 0.9744, 0.7261, 0.1545], ["O", 0.3193, 0.0755, 0.3907], ["O", 0.733, 0.0705, 0.5214], ["Dy", 0.8546, 0.3134, 0.9937], ["Al", 0.1801, 0.0602, 0.4417], ["Al", 0.0889, 0.7669, 0.9285], ["O", 0.6786, 0.8404, 0.5426], ["Al", 0.656, 0.1694, 0.8559], ["O", 0.519, 0.1724, 0.553], ["O", 0.5754, 0.558, 0.1571], ["O", 0.4524, 0.4071, 0.2868], ["O", 0.1955, 0.3684, 0.9504], ["O", 0.151, 0.922, 0.5157], ["O", 0.2101, 0.0541, 0.1137], ["O", 0.4422, 0.8864, 0.5311], ["O", 0.6071, 0.672, 0.6676], ["O", 0.6483, 0.2738, 0.9768], ["O", 0.7321, 0.2787, 0.7631], ["O", 0.1746, 0.6566, 0.844], ["O", 0.7788, 0.0694, 0.8011], ["O", 0.1225, 0.6874, 0.6113], ["O", 0.5343, 0.8795, 0.7875], ["Dy", 0.117, 0.2489, 0.7415], ["O", 0.0738, 0.6629, 0.0457], ["Dy", 0.5644, 0.9838, 0.6283], ["Dy", 0.818, 0.941, 0.9569], ["Dy", 0.5435, 0.7134, 0.4766], ["O", 0.9881, 0.8725, 0.871], ["O", 0.0204, 0.8803, 0.1372], ["Dy", 0.9151, 0.022, 0.2219], ["Dy", 0.3672, 0.281, 0.9083], ["O", 0.9634, 0.2561, 0.8462], ["O", 0.8295, 0.1758, 0.3076], ["O", 0.3363, 0.3291, 0.6983], ["O", 0.3176, 0.7215, 0.4073], ["O", 0.237, 0.9129, 0.7431], ["O", 0.8576, 0.7424, 0.037], ["O", 0.7482, 0.745, 0.8344], ["Al", 0.5969, 0.7355, 0.8337], ["Al", 0.5173, 0.5567, 0.7052], ["O", 0.1955, 0.8697, 0.9717], ["O", 0.5578, 0.8078, 0.31], ["Dy", 0.1509, 0.2445, 0.0973], ["O", 0.0864, 0.6977, 0.2816], ["Al", 0.1667, 0.9073, 0.1191], ["O", 0.9008, 0.8574, 0.6012], ["Al", 0.6427, 0.187, 0.4588], ["Al", 0.8191, 0.6085, 0.3622], ["Dy", 0.9558, 0.4472, 0.5227], ["Al", 0.2397, 0.6951, 0.2755], ["O", 0.8894, 0.9302, 0.3907], ["O", 0.0983, 0.4546, 0.6902], ["O", 0.7471, 0.3387, 0.1681], ["O", 0.3908, 0.9882, 0.9564], ["Al", 0.8451, 0.6478, 0.9153], ["O", 0.7927, 0.5088, 0.9552], ["O", 0.8838, 0.2837, 0.6072], ["Dy", 0.6127, 0.4707, 0.991], ["Dy", 0.3986, 0.9067, 0.3292], ["O", 0.8519, 0.1159, 0.0511]]}, "run_times": ["r²SCAN and HSE06 on the channel's crystal in our DFT code (4 atoms): 11 s on 16 vCPUs (Intel Xeon).", "melt, quench and vibrations of the glass with PET-MAD, 6 runs (110 atoms): 908 to 1,233 s each on 4 vCPUs (Intel Xeon).", "r²SCAN relaxation of the glass in our DFT code, 6 runs (110 atoms): 151 to 735 s each on 16 vCPUs (AMD EPYC, Intel Xeon).", "levels of the glass in our DFT code, once with HSE06 and twice with dielectric-dependent PBE0, 6 runs (110 atoms): 207 to 403 s each on 16 vCPUs (AMD EPYC, Intel Xeon).", "melt and quench of the insulator on the channel with PET-MAD, 10 runs (292 atoms): 682 to 1,848 s each on 16 vCPUs (AMD EPYC, Intel Xeon).", "r²SCAN relaxation of the stack in our DFT code, 10 runs (382 atoms): 296 to 833 s each on 16 vCPUs (AMD EPYC, Intel Xeon)."]}